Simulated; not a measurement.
{"formula": "Ca3AgIn2", "space_group": "Cmmm", "property": "Bader charges", "method": {"name": "r²SCAN, with Bader's analysis of the density", "program": "our DFT code", "known_error": "In our tests on over 100 crystals, our DFT code's and VASP's mean charges of an element differed by 0.01 e in the median, and by about 0.3 e at most, in perchlorates, where our DFT code's match a calculation with all the electrons."}, "notes": ["A Bader charge is not an oxidation state: in a salt it's usually smaller, and in an alloy it also counts how the atoms share the space.", "Our own script averages the atoms' charges, and gives any maximum of the density on a bond between two like atoms of a non-metal or metalloid to those atoms.", "Electrons between the atoms, as in an electride, count as an atom's unless the density has a maximum there."], "structure": {"cell": {"a": 5.341, "b": 16.046, "c": 3.803}, "sites": [["Ca", "2a", 0, 0, 0], ["Ca", "4i", 0, 0.3419, 0], ["Ag", "2c", 0.5, 0, 0.5], ["In", "4j", 0, 0.1737, 0.5]], "relaxed_in": "r²SCAN", "starting_structure": "a calculated one from the Alexandria database"}, "values": {"mean_charges_e": {"Ca": 1.32, "Ag": -1.38, "In": -1.29}, "mean_basin_volumes_Å3": {"Ca": 15.4, "Ag": 36.6, "In": 40.0}}, "ground_state": {"method": "r²SCAN", "program": "our DFT code", "energy_above_hull_meV_per_atom": 15, "magnetic_order": "none"}, "run_times": {"this_property": ["Our DFT code, r²SCAN single point with Bader charges (6 atoms, 486 k-points): 18 s on 4 vCPUs (AMD EPYC)."]}}